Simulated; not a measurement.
{"formula": "MgIrSn3", "space_group": "C2/m", "property": "Mössbauer parameters", "of": {"nucleus": "193Ir"}, "method": {"name": "r²SCAN", "program": "dft", "known_error": "These runs use's own PAW data, which differ from the ground state's."}, "notes": ["Spin–orbit coupling is left out, which can move the gradients at and beside Ir and Sn. In our tests it moved some heavy elements' by next to nothing, and Bi's in Bi₂Se₃ by over half.", "The remaining notes are on the crystal's structure and ground state.", "r²SCAN puts grey tin, the reference for Sn, about 0.1 eV per atom too far below white tin, the metal (against the real difference in Mehl et al., arXiv:2010.07168). So a metal's formation energy can be about 0.1 eV too high for each Sn atom, as our fit to measured intermetallics also finds, with a wide scatter. That changes its energy above the hull only where elemental Sn is a competing phase."], "structure": {"cell": {"a": 9.937, "b": 8.609, "c": 6.658, "beta": 125.71}, "sites": [["Mg", "4i", 0.0554, 0, 0.2509], ["Ir", "4i", 0.2655, 0, 0.1217], ["Sn", "4i", 0.4084, 0, 0.6377], ["Sn", "8j", 0.2014, 0.1977, 0.7466]], "relaxed_in": "r²SCAN", "starting_structure": "a calculated one from the Alexandria database"}, "values": {"sites": {"Ir": {"isomer_shift_mm_per_s": -0.05, "quadrupole_splitting_mm_per_s": 1.15, "Vzz_1e21_V_per_m2": 7.09, "asymmetry": 0.54, "Vzz_axis": "towards a neighbouring Mg"}}}, "ground_state": {"method": "r²SCAN", "program": "dft", "energy_above_hull_meV_per_atom": 87, "magnetic_order": "none"}, "notes_on_the_results": {"notes": ["The parameters are for atoms at rest. Velocities are for the γ ray of 73 keV. The splitting has the sign of eQVzz, for the ground level's tabulated quadrupole moment Q of +751 mb (Stone, IAEA, INDC(NDS)-0833, 2021).", "By Löwdin's projections in the DFT code, Ir's d orbitals hold 8.34 electrons, and dxy + dx²−y² − (dxz + dyz)/2 − dz² is −0.12, with z along the axis of Vzz. These counts move charge from anions to cations, so they compare only between sites with like neighbours, and to about 0.03 electron. A positive imbalance makes Vzz more positive, but uneven p orbitals, which aren't counted, often outweigh it.", "The isomer shift is against Ir metal, from the density at the nucleus by a straight line that is fitted to the measured shifts of 7 sites. So few sites make the known error itself unsure, and five of them are complex ions, which we calculated in salts of our own choice."]}, "run_times": {"this_property": ["r²SCAN single point with electric field gradients (10 atoms, 1,859 k-points): 2.0 min on 16 vCPUs (Intel Xeon).", "r²SCAN single point with electric field gradients on a coarser k-mesh as a check (10 atoms, 810 k-points): 2.8 min on 4 vCPUs (Intel Xeon).", "r²SCAN single point (10 atoms, 360 k-points): 18 s on 16 vCPUs (AMD EPYC).", "Together these used 48 vCPU-minutes."]}}